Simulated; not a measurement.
{"formula": "InGaSiF6", "space_group": "P3m1", "property": "relaxed structure and formation energy", "method": {"name": "r²SCAN", "program": "dft", "known_error": "On oxides and halides in our tests, it missed measured formation enthalpies by 0.07 eV per atom and volumes by 1% on average. Its competing phases and elements may have used any of our builds. Put on one zero, their energies agreed within 0.13 meV per atom in nine of ten, but about one magnetic run in fifty ended in another state."}, "notes": ["A learned potential took the relaxation's first steps, and DFT finished it. No distortion of lower symmetry was looked for, except any that an order of spins or orbitals brings, so the crystal may be unstable against one.", "The hull is built from a list of measured and predicted phases of these elements, in the same method. Most of those were relaxed by a learned potential and then loosely by DFT, which in a few left the potential's cell as it was.", "A label such as F1 counts that element's sites, in the structure's order.", "Our list of phases has no other structure of this formula, so none was compared.", "The gap of a halide in r²SCAN is typically 25 to 35% too narrow, by our tests."], "values": {"formation_energy_eV_per_atom": -2.677, "energy_above_hull_meV_per_atom": 71, "cohesive_energy_eV_per_atom": 4.36, "band_gap_eV": 4.55, "gap_is_direct": true, "least_direct_gap_eV": 4.55, "density_g_per_cm3": 3.92, "volume_Å3_per_atom": 15.39, "magnetic_order": "none", "dimensions_of_bonding": 3, "is_polar": true, "nearest_neighbours_Å": {"Si–F": 1.69, "Ga–F": 2.5, "In–F": 2.74}, "neighbours": {"In": "9 F (3 at 2.74 and 6 at 3.03 Å) [3 more F at 3.53 Å]", "Ga": "9 F (3 at 2.50 and 6 at 2.85 Å)", "Si": "6 F (3 at 1.69 and 3 at 1.71 Å) [SiF₆ octahedron]", "F1": "1 Si at 1.71 Å, 1 Ga at 2.50 Å (Si–F–Ga 103°) and 2 In at 3.03 Å", "F2": "1 Si at 1.69 Å, 1 In at 2.74 Å and 2 Ga at 2.85 Å"}, "shortest_distances_of_other_pairs_Å": {"Ga–Si": 3.34, "In–Si": 3.85, "In–Ga": 3.98}, "lowest_mixture_of_other_formulas": [{"formula": "In2SiF6", "space_group": "Fmmm", "share_of_atoms": 0.5, "formation_energy_eV_per_atom": -2.758, "structure_is_by_analogy": true}, {"formula": "SiF4", "space_group": "I-43m", "share_of_atoms": 0.278, "formation_energy_eV_per_atom": -3.381, "structure_is_from": "the Materials Project"}, {"formula": "GaF3", "space_group": "R-3c", "share_of_atoms": 0.148, "formation_energy_eV_per_atom": -2.903, "structure_is_from": "the Materials Project"}, {"formula": "Ga", "share_of_atoms": 0.074}], "energy_above_that_mixture_meV_per_atom": 71}, "structure": {"cell": {"a": 5.654, "c": 5.002}, "sites": [["In", "1a", 0, 0, 0], ["Ga", "1b", "1/3", "2/3", 0.4534], ["Si", "1c", "2/3", "1/3", 0.5932], ["F", "3d", 0.5236, 0.4764, 0.7876], ["F", "3d", 0.8091, 0.1909, 0.401]], "relaxed_in": "r²SCAN", "before_relaxation": {"source": "a calculated one from the Alexandria database", "space_group": "P3m1", "cell": {"a": 5.744, "c": 5.117}, "sites": [["In", "1a", 0, 0, 0], ["Ga", "1b", "1/3", "2/3", 0.4557], ["Si", "1c", "2/3", "1/3", 0.5978], ["F", "3d", 0.5241, 0.4759, 0.7913], ["F", "3d", 0.8089, 0.1911, 0.4074]]}}, "notes_on_the_results": {"notes": ["Through its 9 F, In shares edges with 6 Ga and 3 Si, and corners with 6 In and 3 Si. Through its 9 F, Ga shares faces with 3 Si, edges with 6 In, and corners with 6 Ga. Through its 6 F, Si shares faces with 3 Ga, edges with 3 In, and corners with 3 In.", "The formation energy is relative to tetragonal In, α-Ga, diamond Si and F₂ molecules.", "No moments survive from a start with parallel spins.", "The band gap is direct, at K."]}, "run_times": {"relaxation_and_ground_state": ["The learned potential PET-MAD, first guess at the structure, which DFT may not use (9 atoms): 11 s on 4 vCPUs (Intel Xeon).", "r²SCAN single point (9 atoms, 80 k-points, spin-polarised): 10 s on 4 vCPUs (AMD EPYC).", "r²SCAN relaxation (9 atoms, 80 k-points, 8 steps): 13 s on 4 vCPUs (AMD EPYC).", "r²SCAN relaxation (9 atoms, 384 k-points, 2 steps): 9 s on 16 vCPUs (AMD EPYC).", "r²SCAN single point with band energies, 3 runs (9 atoms, 80 k-points): from 6 s (bands at 11 k-points) to 14 s (bands at 75 k-points) on 4 vCPUs (AMD EPYC), summing to 27 s.", "Together these used 6.5 vCPU-minutes."]}}